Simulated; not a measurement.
{"formula": "Nd3Ru2Ge2", "space_group": "Pbcm", "property": "Mössbauer parameters", "of": {"nucleus": "99Ru"}, "method": {"name": "r²SCAN", "program": "our DFT code", "known_error": "In our tests its isomer shifts missed 11 measured ones by 0.06 mm/s on average, of a range of 1.9."}, "notes": ["The parameters are for atoms at rest. Velocities are for the γ ray of 89.4 keV. The coupling is eQVzz, for the excited level's tabulated quadrupole moment Q of +231 mb (Stone, IAEA, INDC(NDS)-0833, 2021).", "The isomer shift is against Ru metal, from the density at the nucleus by a straight line that is fitted to the measured shifts of 11 sites. Four of those are complex ions, which we calculated in salts of our own choice. We haven't compared this nucleus's calculated couplings with measured ones. Any hyperfine field from the 4f moments of Nd is left out.", "The remaining notes are on the crystal's structure and ground state.", "Nd is calculated as trivalent, with its 4f electrons held in the core, so their moment and levels are left out. Its PAW file is pslibrary's, regenerated with an added f projector that was set by agreement with VASP."], "structure": {"cell": {"a": 5.721, "b": 7.938, "c": 13.681}, "sites": [["Nd", "4d", 0.1283, 0.2364, 0.25], ["Nd", "8e", 0.349, 0.5966, 0.0986], ["Ru", "8e", 0.147, 0.53, 0.5898], ["Ge", "4c", 0.1133, 0.25, 0], ["Ge", "4d", 0.3625, 0.8884, 0.25]], "relaxed_in": "r²SCAN", "starting_structure": "a calculated one from the Materials Project"}, "values": {"sites": {"Ru": {"isomer_shift_mm_per_s": -0.22, "quadrupole_coupling_mm_per_s": 1.2, "Vzz_1e21_V_per_m2": 15.5, "asymmetry": 0.45, "Vzz_axis": "at 89° to its shortest bond (to Ge)"}}}, "ground_state": {"method": "r²SCAN", "program": "our DFT code", "energy_above_hull_meV_per_atom": 0, "magnetic_order_without_4f_moments": "none"}, "notes_on_the_results": {"notes": ["By Löwdin's projections, Ru's d orbitals hold 7.55 electrons, and dxy + dx²−y² − (dxz + dyz)/2 − dz² is −0.20, with z along the axis of Vzz. These counts move charge from anions to cations, so they compare only between sites with like neighbours, and to about 0.03 electron. A positive imbalance makes Vzz more positive, but uneven p orbitals, which aren't counted, often outweigh it."]}, "run_times": {"this_property": ["Our DFT code, r²SCAN single point with electric field gradients, 2 runs (28 atoms): 33 s (108 k-points) and 43 s (168 k-points) on 16 vCPUs (AMD EPYC).", "Our DFT code, r²SCAN single point (28 atoms, 140 k-points): 59 s on 16 vCPUs (AMD EPYC).", "Together these used 36 vCPU-minutes."]}}